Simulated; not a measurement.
{"material": "Fm-3m PrH₂(111) on Fm-3m Au(111)", "family": "joints between two conductors", "design": {"substrate": "Au", "film": "PrH2", "fit": 1}, "method": "Our DFT code. r²SCAN+rVV10 with PAW at 480 eV and a dipole correction, on two stoichiometric slabs that meet at one interface, in vacuum. Each slab is about 12 Å thick. The learned potential PET-MAD, with D3, thins the strained film, relaxes each slab's far face, and searches the placings of a few stored endings. It moves a magnetic metal, and some other magnets, only as a whole, and those thin as a usual metal does. For up to three pairs of endings, DFT then relaxes up to 6 Å on each side of the interface, with the rest of the film rigid, and the same atoms of each slab alone. The values are those of the pair with the highest work of separation less the cost of its two cuts, which is the potential's less what the bare slabs gain in DFT. The crystals were relaxed once beforehand in VASP's r²SCAN+rVV10, and PET-MAD ranked their faces.", "check_against_measurements": {"summary": "The works were compared with published values for 30 pairs. The 6 pairs of solid elements, whose values rest on estimated surface energies, were 0.27 J/m² off (root mean square), but the 24 of a metal on a carbide, nitride or boride, mostly measured as liquid drops and then raised by 28% (the median by which the solid metals' calculated surface energies exceed their liquids' measured surface tensions), were 1.3 J/m² too high on average, and their differences hardly beat predicting none (1.15 against 1.26 J/m²). The work functions of 41 faces, nearly all of elements, were 0.31 eV off, and 0.11 eV too low on average. Works between other compounds, and the distance, are unchecked. About a fifth of the library was added after this comparison: most of its magnets, ordered alloys and semimetals, every crystal of over 24 atoms, and those with Pr, Nd or a noble gas.", "properties": {"work of separation": {"bar": "missed, with an error in a change of 1.18 J/m², against a bar of 0.45 and 1.44 for predicting no change", "least_change_taken_as_resolved": "1.45 J/m²"}, "contact potential": {"bar": "missed, with an error in a change of 0.41 eV, against a bar of 0.30 and 0.82 for predicting no change", "least_change_taken_as_resolved": "0.45 eV"}}}, "no_result": "In the learned potential PET-MAD the two crystals' atoms mix at once, so the search found no abrupt interface."}